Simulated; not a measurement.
{"formula": "Rb2SnSbH", "space_group": "P2_1/m", "property": "spin–orbit splittings at the band edges", "method": {"name": "r²SCAN with spin–orbit coupling", "program": "dft", "known_error": "In our tests on 11 semiconductors with no atom heavier than tellurium, r²SCAN's split-off energies were typically 5% under the measured ones (in Carrier and Wei, arXiv:cond-mat/0403409), while its gaps are usually too narrow, and its spin splittings have had only one test against measurement (Sakano et al., arXiv:1205.3005)."}, "notes": ["The bands, and so the gap, were made self-consistent with spin–orbit coupling, with no atom moved.", "The crystal has an inversion, which with time reversal keeps every level twofold, so no band's spins are split.", "Coordinates of k are in the reciprocal axes of the conventional cell.", "The remaining notes are on the crystal's structure and ground state.", "Without spin–orbit coupling, a narrow gap in r²SCAN+rVV10 of a compound of Sb, Te, Hg or Tl can be too wide as well as too narrow."], "values": {"r²SCAN_gap_without_the_coupling_eV": 0.71, "r²SCAN_gap_with_the_coupling_eV": 0.68, "valence_top_at": "zone-boundary point k = (0.5, 0, −0.5)", "conduction_bottom_at": "zone-boundary point k = (0.5, 0, −0.5)", "valence_spin_splitting_meV": 0, "valence_spin_splitting_coefficient_α_eV_Å": 0, "conduction_spin_splitting_meV": 0, "conduction_spin_splitting_coefficient_α_eV_Å": 0}, "structure": {"cell": {"a": 7.091, "b": 4.464, "c": 11.079, "beta": 101.72}, "sites": [["Rb", "2e", 0.2029, 0.25, 0.4124], ["Rb", "2e", 0.7089, 0.25, 0.934], ["Sn", "2e", 0.6682, 0.25, 0.3122], ["Sb", "2e", 0.1593, 0.25, 0.7937], ["H", "2e", 0.4315, 0.25, 0.2075]], "relaxed_in": "r²SCAN+rVV10", "starting_structure": "a calculated one from the Alexandria database"}, "ground_state": {"method": "r²SCAN+rVV10", "program": "dft", "energy_above_hull_meV_per_atom": 0, "magnetic_order": "none"}, "notes_on_the_results": {"notes": ["Without the coupling, neither edge is a threefold level that lies clear of the other bands, so no split-off energy is given."]}, "run_times": {"this_property": ["r²SCAN single point, 2 runs (10 atoms): 12 s (36 k-points) and 19 s (120 k-points) on 4 vCPUs (Intel Xeon).", "r²SCAN single point with band energies (10 atoms, 72 k-points, bands at 126 k-points): 10 s on 16 vCPUs (Intel Xeon).", "r²SCAN single point with band energies (10 atoms, 72 k-points, bands at 18 k-points): 14 s on 4 vCPUs (Intel Xeon).", "r²SCAN+SOC single point with band energies (10 atoms, 48 k-points, with a search for the band edges over many further k-points): 11 s on 16 vCPUs (Intel Xeon).", "Together these used 8.6 vCPU-minutes."]}}